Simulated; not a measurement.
{"formula": "TaMoIr2", "space_group": "P4/mmm", "property": "optical response and colour of a metal", "method": {"name": "r²SCAN", "program": "dft", "known_error": "In our tests on 21 metals, its reflectance near 633 nm missed the measured one by 4 percentage points in the median, but by 19 to 28 in copper, TiN and AuAl₂, and in an earlier test by 38 in VN."}, "notes": ["The spectrum is that of independent particles, without local fields or spin–orbit coupling. The free electrons' damping isn't calculated, but taken as 0.1 eV. The transitions between bands are smeared by 0.1 eV, and their lifetimes, which would smooth peaks and dips, are left out.", "A reflectance is a flat surface's at normal incidence, and the colour is that of its mirror reflection in daylight. They and ε are means over polarisations. The film is free-standing and has that mean ε, and the sunlight is AM1.5G. The sphere is far smaller than the wavelength, and a value for a range is a mean over photon energy. The dip is the lowest clear local minimum from 390 to 750 nm, and its place is only rough.", "The lowest plasmon is taken as the first energy at which ε₁ rises through zero with an ε₂ under 2, or under 5 if that zero is sharp. The strongest peak of energy loss can lie far higher. Over 8 eV ε₁ often grazes zero, so the plasmon can be many eV wide, and another zero could have counted. Its energy hasn't been tested against measurement."], "values": {"unscreened_plasma_energy_of_free_electrons_eV": 7.45, "polarisation_of_plasmon_and_onset": "none, as they are those of the mean ε", "lowest_plasmon_eV": 13.95, "interband_onset_eV": null, "reflectance_percent": {"450 nm": 54, "550 nm": 55, "633 nm": 53, "650 nm": 52}, "permittivity_at_633_nm": {"ε1": 7.3, "ε2": 25}, "dip_in_reflectance": {"wavelength_nm": 700, "reflectance_percent": 51}, "interband_ε2": {"0.5 eV": 27, "0.75 eV": 23, "1 eV": 21, "1.25 eV": 22, "1.5 eV": 19, "2 eV": 25, "3 eV": 26, "5 eV": 15}, "colour_CIELAB": {"L*": 79, "a*": -1, "b*": 0, "C*": 1}, "sunlight_absorbed_by_an_opaque_piece_percent": 37, "daylight_through_a_10_nm_film_percent": 16, "width_of_hyperbolic_range_eV": 0.0, "absorption_of_a_small_sphere_in_water_um2_per_um3": {"400 to 700 nm": 9.1, "700 to 1350 nm": 5.7}, "mean_interband_ε2_from_800_to_2500_nm": 22}, "structure": {"cell": {"a": 3.962, "c": 3.89}, "sites": [["Ta", "1a", 0, 0, 0], ["Mo", "1c", 0.5, 0.5, 0], ["Ir", "2e", 0, 0.5, 0.5]], "relaxed_in": "r²SCAN", "starting_structure": "a calculated one from the Alexandria database"}, "ground_state": {"method": "r²SCAN", "program": "dft", "energy_above_hull_meV_per_atom": 44, "magnetic_order": "none"}, "notes_on_the_results": {"notes": ["The free electrons' plasma energy is 7.45 eV (7.5 across c and 7.4 along c). The mean ε₁ first rises through zero at 1.58 eV, but with an ε₂ of 21 that is too damped to count as a plasmon. The lowest zero that is sharp, or has little loss, is the plasmon at 13.95 eV.", "Up to 8 eV, the mean ε₂ of the transitions between bands has a local peak of 27 at 3.4 eV. It is already over 1 at 0.3 eV, the lowest energy that is looked at, so no onset is given. A clear window, in which it stays under 1 just above the plasmon, is looked for only where the plasmon lies under 5 eV.", "At 633 nm, by axis, ε is 6.8 + 29i across c and 8.5 + 17i along c. Depending on the polarisation, it reflects 56% across c and 46% along c, a contrast of 11 points by the unrounded values.", "Between 0.5 and 5 eV, a small sphere of it in water absorbs with its most prominent peak at 1.62 eV, where its cross-section for each volume is 8.9 μm² per μm³ and ε is −1.6 + 13i for the polarisation that absorbs most. By 5 eV that cross-section has risen further, to 36. The sphere's plasmon needs ε₁ near −3.5 and a small ε₂.", "From 3.32 eV to 3.69 eV, ε₁ is negative for one polarisation and positive for another, and that is the widest of several such stretches. But to count as hyperbolic it has to be larger in size than ε₂ in both, and no such range is 0.05 eV wide. Within that stretch it comes nearest at 3.41 eV, where ε is −2.4 + 29i across c and 2.2 + 25i along c."]}, "run_times": {"this_property": ["r²SCAN single point with independent-particle optics (4 atoms, 972 k-points, 72 bands, k·p interpolation between the k-points): 50 s on 4 vCPUs (AMD EPYC)."]}}